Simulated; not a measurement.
{"formula": "Ho3(SeO3)4F", "space_group": "P6_3mc", "property": "Bader charges", "method": {"name": "r²SCAN, with Bader's analysis of the density", "program": "our DFT code", "known_error": "In our tests on ten compounds of lanthanides with 4f in the core, our DFT code's charge on the lanthanide was 0.03 to 0.08 e higher than VASP's, and no other element's differed by more."}, "notes": ["Sites are numbered by element in the order of the structure's list, and are given only where an element's atoms differ by 0.05 e or more.", "A Bader charge is not an oxidation state: in a salt it's usually smaller, and in an alloy it also counts how the atoms share the space.", "Our own script averages the atoms' charges, and gives any maximum of the density on a bond between two like atoms of a non-metal or metalloid to those atoms.", "The remaining notes are on the crystal's structure and ground state.", "Ho is calculated as trivalent, with its 4f electrons held in the core, so their moment and levels are left out. Its PAW file is pslibrary's, regenerated with an added f projector that was set by agreement with VASP.", "The gap in r²SCAN is usually too narrow, but the 4f levels that are left out, above all Pr's and Tb's, can really lie inside a wide gap, and make the real one narrower still."], "structure": {"cell": {"a": 10.316, "c": 6.732}, "sites": [["Ho", "6c", 0.4616, 0.5384, 0], ["Se", "2b", "1/3", "2/3", 0.4367], ["Se", "6c", 0.1551, 0.8449, 0.7702], ["O", "6c", 0.1843, 0.8157, 0.0103], ["O", "6c", 0.4188, 0.5812, 0.3223], ["O", "12d", 0.0809, 0.4163, 0.6967], ["F", "2b", "1/3", "2/3", 0.9509]], "relaxed_in": "r²SCAN", "starting_structure": "a calculated one from the Materials Project"}, "values": {"mean_charges_e": {"Ho": 2.32, "Se": 2.09, "O": -1.21, "F": -0.82}, "charges_of_unlike_sites_e": {"Se1": 2.14, "Se2": 2.07}, "mean_basin_volumes_Å3": {"Ho": 12.4, "Se": 18.2, "O": 14.2, "F": 12.1}}, "ground_state": {"method": "r²SCAN", "program": "our DFT code", "energy_above_hull_meV_per_atom": 0, "magnetic_order_without_4f_moments": "none"}, "notes_on_the_results": {"notes": ["The basins leave out 6% of the cell, where the density is under 0.001 electrons per bohr³."]}, "run_times": {"this_property": ["Our DFT code, r²SCAN single point with Bader charges (40 atoms, 96 k-points): 66 s on 16 vCPUs (Intel Xeon)."]}}